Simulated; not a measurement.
{"material": "AlN with Mg on 37.5% of the cation sites and Mo on 12.5% of the cation sites, stress-free", "wanted": "its permittivity, stiffness and piezoelectric constants", "series": ["AlN with 3n Mg on cation sites and n Mo on cation sites, in a cell of 48 formula units, stress-free: the number n changes"], "method": "Plane-wave PAW DFT in our DFT code, at 0 K, in a neutral periodic cell of 48 formula units, Al24Mg18Mo6N48, with a smooth cutoff centred at 570 eV (510 in HSE06). Structures were searched with the learned potential PET-MAD, and relaxed on the forces of r²SCAN+rVV10. The cations are in one fixed quasi-random arrangement. The cell's a and c are relaxed, and it keeps its hexagonal shape. Values in r²SCAN, PBEsol, LDA and HSE06 are each relaxed again in that functional, on its own lattice. Gaps are between the last filled and the first empty level on four k-points that include Γ, after a search for lower electronic states. Optical permittivities and Born charges are by perturbation theory, on k-points that our DFT code refines. The ions' harmonic response, the stiffness and the Berry phases are by finite differences on the k-point (¼, ¼, ¼), and in HSE06 on those four points.", "definitions": "Permittivities are relative and at fixed strain, stiffnesses are at fixed field, and piezoelectric constants are the proper ones. All are those of one domain, with no part from moving walls, hopping defects or a change of phase. Axis 3 is c, from a cation to the anion that it bonds along c, and the tensors are averaged about it. d33f = e33/C33 and e31f = e31 − e33·C13/C33 are a clamped film's, kt² = e33²/(e33² + ε₀·ε33·C33), and the sound speed is the longitudinal one at open circuit. The effective polar frequency is that at which one vibration with all the Born charges' strength would give the ions' part of the permittivity. The shifts are means along axis 3, for a field or a strain along it, and linearity is tested only there. Coordinations are Hoppe's effective ones.", "known_errors": ["Mean errors of r²SCAN+rVV10 against measurements at room temperature, with marks that were set beforehand: undoped wurtzites' stiffness, 5% on 15 values (mark 10%); undoped wurtzites' piezoelectric constants, 17% on 6 values (mark 20%); undoped wurtzites' static permittivity, 8% on 5 values (mark 15%); AlScN's stiffness, 5% on 14 values (mark 10%) and 8% on 6 changes with doping (mark 50%); AlScN's piezoelectric constants e, 10% on 11 values (mark 20%) and 22% on 2 changes with doping (mark 50%); AlScN's piezoelectric constants d, 13% on 7 values (mark 30%); d33 in wurtzite alloys other than AlScN, 57% on 4 values (mark 30%), which misses; their gain in d33, 37% on 6 changes with doping (mark 50%); AlN alloys' coupling, 36% on 7 values (mark 30%) and 65% on 2 changes with doping (mark 50%), which misses; AlN alloys' sound speed, 6% on 5 values (mark 7%) and 20% on 3 changes with doping (mark 50%); AlN alloys' static permittivity, 19% on 8 values (mark 20%); wurtzites' optical permittivity, 12% on 11 values (mark 10%) and 37% on 5 changes with doping (mark 50%), which misses.", "For AlN and its alloys alone, the sizes were off by these amounts: static permittivity −35 to +15% (9 values); constants e −13 to +24% (14 values); constants d −22 to +28% (9 values); coupling −4 to +94% (7 values); stiffness −16 to +14% (19 values); optical permittivity −6 to −3% (3 values).", "Most alloys' measured values are films' or resonators', and laboratories differ by up to about half, so that error may not all be the method's. Strained films, GaN's piezoelectric constants and hosts other than AlN, GaN and ZnO weren't checked against measurements.", "Against denser k-meshes, in three alloys, the semilocal permittivities, stiffnesses and e33 moved by 0.2% at most, and the shears' e by under 2%.", "In 8 polar cells VASP, along our DFT code's patterns of shifts, differed on average by 12.6% in the ions' part of ε33, 1.2% in e33 and 0.3% in C33.", "In 12 nitride alloys, the standard deviation between two or three quasi-random arrangements was 0 to 8% in e33, 1 to 12% in d33f and 0 to 5% in ε33."], "doubts": ["Some of these results are doubtful; see the notes after them."], "phases": {"wurtzite": {"static_permittivity_33": {"HSE06": 16.28}, "static_permittivity_11": {"HSE06": 10.57}, "optical_permittivity_33": {"HSE06": 5.73}, "optical_permittivity_11": {"HSE06": 5.31}, "e33_C_per_m2": {"HSE06": 2.41}, "e31_C_per_m2": {"HSE06": -0.37}, "e15_C_per_m2": {"HSE06": -0.24}, "d33_pm_per_V": {"HSE06": 23.7}, "d31_pm_per_V": {"HSE06": -6.8}, "d15_pm_per_V": {"HSE06": -2.9}, "d33f_pm_per_V": {"HSE06": 15.53}, "e31f_C_per_m2": {"HSE06": -1.82}, "thickness_coupling_kt2_percent": {"HSE06": 20.6}, "C33_GPa": {"HSE06": 155}, "C11_GPa": {"HSE06": 264}, "C12_GPa": {"HSE06": 117}, "C13_GPa": {"HSE06": 94}, "C44_GPa": {"HSE06": 82}, "sound_speed_along_c_km_per_s": {"HSE06": 7.49}, "gap_eV": {"r²SCAN+rVV10": 0.0, "r²SCAN": 0.03, "PBEsol": 0.02, "LDA": 0.01, "HSE06": 0.75}, "lattice_constants_A": {"r²SCAN+rVV10": [3.265, 5.0], "r²SCAN": [3.267, 5.026], "PBEsol": [3.276, 4.99], "LDA": [3.253, 4.912], "HSE06": [3.265, 5.021]}, "no_value": {"r²SCAN+rVV10": "Its gap is under 0.3 eV, so no response was calculated.", "r²SCAN": "Its gap is under 0.3 eV, so no response was calculated.", "PBEsol": "Its gap is under 0.3 eV, so no response was calculated.", "LDA": "Its gap is under 0.3 eV, so no response was calculated."}, "what_explains_them_in_r²SCAN+rVV10": {"c_over_a": 1.532, "mean_u": 0.4, "least_and_most_buckling_of_a_column_A": [0.11, 0.68], "volume_per_cation_site_A3": 23.08, "density_g_per_cm3": 3.497, "by_element": {"Al": {"coordination": 3.8, "bond_A": 1.887, "bader_charge_e": 2.49}, "Mg": {"coordination": 3.8, "bond_A": 2.062, "bader_charge_e": 1.69}, "Mo": {"coordination": 3.8, "bond_A": 1.872, "bader_charge_e": 2.23}, "N": {"coordination": 3.6, "bond_A": 1.929, "bader_charge_e": -2.16}}, "largest_shear_stress_that_the_held_shape_leaves_GPa": 0.6}}}, "changes": {"from": "AlN, stress-free", "the wurtzite phase's static permittivity along c": {"HSE06": 7.13, "methods_agree_on_the_sign": "only one method"}, "the wurtzite phase's e33, in C/m²": {"HSE06": 0.88, "methods_agree_on_the_sign": "only one method"}, "the wurtzite phase's d33 with its plane clamped, in pm/V": {"HSE06": 11.51, "methods_agree_on_the_sign": "only one method"}, "the wurtzite phase's thickness coupling kt², in %": {"HSE06": 13.5, "methods_agree_on_the_sign": "only one method"}, "the wurtzite phase's C33, in GPa": {"HSE06": -226, "methods_agree_on_the_sign": "only one method"}}, "r²SCAN+rVV10_structure_of_the_wurtzite_phase": {"cell_A": [[9.794, 0.0, 0.0], [0.0, 11.31, 0.0], [0.0, 0.0, 10.0]], "fractional_positions": {"Al": "0.9997 0.0058 0.0069; 0.1579 0.2469 0.0014; 0.9930 0.0047 0.5013; 0.1599 0.2423 0.5025; 0.9913 0.1688 0.7548; 0.1580 0.4159 0.7534; 0.9955 0.6768 0.2632; 0.9851 0.5014 0.5081; 0.9865 0.6625 0.7577; 0.3348 0.1675 0.2626; 0.5126 0.4163 0.2594; 0.5093 0.2487 0.4443; 0.4973 0.9167 0.2568; 0.5158 0.9179 0.7484; 0.8378 0.2546 0.0071; 0.6706 0.0035 0.5025; 0.8320 0.2509 0.5067; 0.6798 0.1606 0.7489; 0.8357 0.4111 0.7519; 0.6792 0.5036 0.0044; 0.8449 0.9077 0.2564; 0.6719 0.5015 0.4938; 0.8291 0.7404 0.4998; 0.6677 0.6742 0.7542", "Mg": "0.9918 0.1619 0.2549; 0.9908 0.5014 0.9924; 0.1534 0.7538 0.0187; 0.1649 0.9211 0.2660; 0.1558 0.7509 0.4766; 0.3316 0.9964 0.0120; 0.5091 0.2471 0.0214; 0.3426 0.0043 0.4808; 0.5080 0.7474 0.9925; 0.3369 0.6803 0.2734; 0.3392 0.4951 0.4922; 0.5111 0.7560 0.4997; 0.3338 0.6738 0.6923; 0.6809 0.1648 0.2527; 0.8234 0.4153 0.2567; 0.8357 0.7438 0.0047; 0.6604 0.6709 0.2494; 0.8257 0.9066 0.7375", "Mo": "0.1619 0.4129 0.2567; 0.1544 0.9185 0.7285; 0.3334 0.1691 0.7477; 0.5018 0.4136 0.7441; 0.3326 0.4938 0.0024; 0.6751 0.0008 0.0004", "N": "0.9920 0.9950 0.1892; 0.1765 0.2555 0.1904; 0.9964 0.1688 0.4645; 0.1482 0.4070 0.4433; 0.9963 0.0091 0.6989; 0.1628 0.2497 0.6991; 0.0014 0.1700 0.9429; 0.1742 0.4069 0.9423; 0.0197 0.4977 0.2022; 0.1564 0.7471 0.2229; 0.9841 0.6532 0.4480; 0.1580 0.9312 0.4882; 0.0014 0.4938 0.6992; 0.1420 0.7619 0.7058; 0.0035 0.6650 0.9360; 0.1562 0.9304 0.9206; 0.3420 0.0131 0.2133; 0.4927 0.2538 0.2274; 0.3310 0.1867 0.4561; 0.5165 0.4122 0.4496; 0.3419 0.0092 0.7106; 0.5059 0.2453 0.7158; 0.3220 0.1763 0.9304; 0.5019 0.4212 0.9362; 0.3324 0.4877 0.1988; 0.4933 0.7665 0.1924; 0.3327 0.6654 0.4825; 0.5200 0.9286 0.4399; 0.3341 0.4786 0.7073; 0.5110 0.7609 0.7166; 0.3237 0.6395 0.9529; 0.5155 0.9328 0.9382; 0.6731 0.9885 0.1840; 0.8386 0.2540 0.1856; 0.6732 0.1678 0.4598; 0.8313 0.4128 0.4668; 0.6609 0.0086 0.6927; 0.8339 0.2494 0.7003; 0.6795 0.1637 0.9431; 0.8206 0.4076 0.9367; 0.6519 0.4949 0.1847; 0.8413 0.7522 0.2070; 0.6749 0.6564 0.4558; 0.8355 0.9177 0.4517; 0.6594 0.4939 0.6983; 0.8316 0.7338 0.6899; 0.6709 0.6509 0.9356; 0.8340 0.9303 0.9455"}}, "notes_on_the_results": {"doubts": ["In the wurtzite phase our DFT code warned of changed_order."]}, "run_times": ["one phase's search with PET-MAD, and its r²SCAN+rVV10 relaxations in our DFT code, 2 runs (96 atoms): 582 to 815 s each on 8 vCPUs (Intel Xeon).", "r²SCAN+rVV10 relaxations and responses to fields and strains, for 1 phase, in our DFT code (96 atoms): 34 s on one H100.", "the phases relaxed again in r²SCAN, in our DFT code, with steps from PET-MAD (96 atoms): 110 s on 8 vCPUs (Intel Xeon).", "r²SCAN relaxations and responses to fields and strains, for 1 phase, in our DFT code (96 atoms): 10 s on one H100.", "the phases relaxed again in PBEsol, in our DFT code, with steps from PET-MAD (96 atoms): 73 s on 8 vCPUs (Intel Xeon).", "PBEsol relaxations and responses to fields and strains, for 1 phase, in our DFT code (96 atoms): 9 s on one H100.", "the phases relaxed again in LDA, in our DFT code, with steps from PET-MAD (96 atoms): 104 s on 8 vCPUs (Intel Xeon).", "LDA relaxations and responses to fields and strains, for 1 phase, in our DFT code (96 atoms): 9 s on one H100.", "HSE06 relaxations and responses to fields and strains, for 1 phase, in our DFT code (96 atoms): 196 s on one H100."]}